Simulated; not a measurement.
{"film": "amorphous InGaZnO₄", "defect": "none", "method": "Plane-wave PAW DFT in VASP 6.6.1, with the potentials In_d, Ga_d_GW, Zn, O and H, at 450 eV, in a periodic amorphous cell of about 72 metal atoms, made self-consistent at the one k-point (¼, ¼, ¼). Each run begins with a rough one in PBEsol, which in a charged cell gives a BRMIX warning, as it starts from neutral atoms. Every run is a single point at a structure that r²SCAN relaxed in our DFT code, in a cell that a learned potential had quenched. r²SCAN and LAK are meta-GGAs, and HSE06 is a screened hybrid. A quadrupole coupling, as NMR sees it, is C_Q = eQV_zz/h, where V_zz is the largest principal value in size of the electric field gradient at the nucleus, with the atoms at rest and no spin. η is that tensor's asymmetry, from 0 to 1, and near 1 the sign of C_Q means little. Q is 2.85783 for ²H, −25.58 for ¹⁷O, 772 for ¹¹⁵In, 107 for ⁷¹Ga and 122 for ⁶⁷Zn, in mb (Pyykkö, Mol. Phys. 116, 1328, 2018), the last good to 8%. The cores are frozen, so their polarisation is left out. Semicore r²SCAN frees the s and p shells under the metals' d shells, with their _sv_GW potentials at 520 eV. In, Ga and Zn count as bonded to O within 2.65, 2.35 and 2.5 Å, and to H within 2.45, 2.2 and 2.25, and H to O within 1.3.", "film's_making": "The film is modelled by 8 cubic, periodic and stoichiometric cells of 168 atoms, with no surface and no hydrogen of their own. A learned potential cooled each from a melt, at 10 K/ps from 1,900 to 700 K, at no pressure. r²SCAN relaxed the cells to zero pressure, though a cube keeps a shear stress of about 1 GPa, and aged them: it put a vacancy (neutral, and +2) or a proton at each O, or a hydride beside each metal atom, relaxed, undid that and relaxed again, and kept any form that was over 0.04 eV lower with no O–O or metal–metal bond. A wider search can still find lower ones. A sputtered or ALD film isn't made so, and its structure may differ.", "known_errors": "Against PySCF's r²SCAN with all electrons in 11 small molecules, the gradients at In, Ga and Zn were on average 10 to 12% too small with the usual potentials, and 2 to 4% with semicore ones, which free the next s and p shells. With either they were about 4% too small at O, and 3% too large at H. In four cells of amorphous InGaZnO₄, semicore potentials raised In's by 10%, Ga's by 9% and Zn's by 4%. No value here is corrected for that. In five defects' cells with the usual potentials, a cutoff of 600 eV or four k-points moved an element's in r²SCAN by under 1% on average. No larger cell was tried, and no second code has repeated a film.", "lab_check": "Against seven measured couplings of Zn, Ga and O in crystalline oxides and hydroxides, r²SCAN's median miss was 20%, which misses our bar of 15%, LAK's 20% and HSE06's 18%. r²SCAN's were 20 to 26% too small at three Ga, 43% at the one Zn, and up to 17% too large at three O. With semicore potentials, which we tried afterwards, its median miss was 18%. We found none at In or H, or in a film.", "series": "Quadrupole couplings: perfect cells of amorphous InGaZnO₄", "cell": {"name": "cell 8", "atoms": "In24 Ga24 Zn24 O96", "side_Å": 12.92, "film's_density_g/cm³": 5.84}, "¹¹⁵In": {"columns": "the atom (and its neighbours), its shortest and longest bonds in Å, C_Q in MHz in r²SCAN, LAK, HSE06 and semicore r²SCAN, and η in r²SCAN", "rows": ["0 (6 O) 2.11 2.40 151 149 159 157 0.74", "1 (6 O) 2.10 2.27 -148 -146 -156 169 0.96", "2 (6 O) 2.06 2.33 -243 -241 -255 -251 0.77", "3 (5 O) 2.08 2.30 -223 -219 -238 -244 0.90", "4 (6 O) 2.12 2.27 -168 -166 -177 -185 0.62", "5 (6 O) 2.11 2.29 -187 -185 -197 -209 0.62", "6 (5 O) 2.07 2.34 256 254 266 275 0.21", "7 (6 O) 2.12 2.32 98 96 103 107 0.66", "8 (6 O) 2.12 2.34 140 137 148 153 0.26", "9 (6 O) 2.09 2.51 -269 -269 -284 -288 0.78", "10 (6 O) 2.13 2.40 206 203 216 224 0.78", "11 (5 O) 2.02 2.40 308 305 325 336 0.29", "12 (6 O) 2.04 2.53 -240 -238 -251 -250 0.87", "13 (5 O) 2.04 2.38 -294 -292 -311 -310 0.36", "14 (5 O) 2.06 2.26 -225 -222 -238 -241 0.67", "15 (6 O) 2.06 2.36 -294 -294 -313 -314 0.17", "16 (5 O) 2.11 2.28 233 230 248 262 0.88", "17 (5 O) 2.07 2.25 -215 -211 -226 -230 0.73", "18 (6 O) 2.07 2.43 -291 -290 -306 -298 0.54", "19 (6 O) 2.09 2.35 139 137 148 162 0.45", "20 (6 O) 2.07 2.38 -248 -247 -261 -259 0.59", "21 (6 O) 2.12 2.21 126 124 134 133 0.82", "22 (5 O) 2.09 2.31 438 434 459 486 0.24", "23 (4 O) 2.00 2.22 -340 -340 -360 -362 0.55"], "mean_size_of_C_Q_MHz": {"all": {"r²SCAN": 228, "LAK": 226, "HSE06": 241, "semicore r²SCAN": 246}, "the 8 with 5 O": {"r²SCAN": 274, "LAK": 271, "HSE06": 289, "semicore r²SCAN": 298}, "the 15 with 6 O": {"r²SCAN": 197, "LAK": 195, "HSE06": 207, "semicore r²SCAN": 211}}}, "⁷¹Ga": {"columns": "the atom (and its neighbours), its shortest and longest bonds in Å, C_Q in MHz in r²SCAN, LAK, HSE06 and semicore r²SCAN, and η in r²SCAN", "rows": ["24 (4 O) 1.83 1.93 21.8 21.9 22.3 23.9 0.35", "25 (4 O) 1.80 1.90 22.6 22.6 23.6 24.5 0.52", "26 (5 O) 1.83 2.09 -11.5 -11.6 -12.0 -12.0 0.26", "27 (4 O) 1.80 1.88 -15.5 -15.6 -16.3 -17.3 0.15", "28 (5 O) 1.86 2.12 -18.8 -19.0 -19.8 -21.0 0.50", "29 (4 O) 1.77 1.89 -27.6 -27.7 -28.9 -29.7 0.09", "30 (5 O) 1.86 2.27 -19.4 -19.5 -20.2 -21.2 0.58", "31 (5 O) 1.86 2.17 -21.9 -22.2 -22.7 -23.4 0.30", "32 (4 O) 1.83 1.86 11.8 11.8 12.4 12.4 0.30", "33 (4 O) 1.80 1.91 -16.3 -16.3 -17.0 -17.1 0.96", "34 (4 O) 1.78 1.90 23.0 23.0 23.9 24.7 0.24", "35 (4 O) 1.81 1.88 -14.3 -14.3 -14.9 -15.2 0.26", "36 (4 O) 1.81 1.86 14.3 -14.3 -14.8 -16.0 1.00", "37 (4 O) 1.84 1.92 20.4 20.5 21.0 22.1 0.84", "38 (4 O) 1.84 1.87 10.0 9.9 10.3 10.8 0.50", "39 (4 O) 1.83 1.86 14.7 14.7 15.2 16.2 0.20", "40 (4 O) 1.81 1.91 -19.3 -19.4 -20.3 -21.8 0.77", "41 (4 O) 1.84 1.87 11.1 11.0 11.5 12.2 0.83", "42 (4 O) 1.83 1.87 11.9 11.9 12.5 12.7 0.79", "43 (4 O) 1.79 1.86 -12.1 -12.2 -12.7 -13.6 0.38", "44 (5 O) 1.82 2.01 29.0 29.2 30.0 31.2 0.54", "45 (4 O) 1.79 1.90 19.1 19.1 19.8 20.9 0.48", "46 (4 O) 1.84 1.87 -9.1 -9.0 -9.4 -10.3 0.56", "47 (4 O) 1.82 1.87 13.4 13.2 13.7 14.7 0.26"], "mean_size_of_C_Q_MHz": {"all": {"r²SCAN": 17.0, "LAK": 17.1, "HSE06": 17.7, "semicore r²SCAN": 18.5}, "the 19 with 4 O": {"r²SCAN": 16.2, "LAK": 16.2, "HSE06": 16.9, "semicore r²SCAN": 17.7}, "the 5 with 5 O": {"r²SCAN": 20.1, "LAK": 20.3, "HSE06": 20.9, "semicore r²SCAN": 21.7}}}, "⁶⁷Zn": {"columns": "the atom (and its neighbours), its shortest and longest bonds in Å, C_Q in MHz in r²SCAN, LAK, HSE06 and semicore r²SCAN, and η in r²SCAN", "rows": ["48 (4 O) 1.94 2.00 16.9 17.1 17.2 16.5 0.85", "49 (4 O) 1.87 2.11 -24.7 -24.9 -25.7 -25.2 0.92", "50 (4 O) 1.87 2.13 29.1 29.4 29.6 29.9 0.77", "51 (4 O) 1.90 2.01 -12.8 -13.0 -13.3 -13.8 0.39", "52 (4 O) 1.92 2.00 -15.2 -15.5 -16.1 -15.6 0.85", "53 (5 O) 1.93 2.22 -24.5 -25.0 -25.6 -24.8 0.50", "54 (4 O) 1.93 2.06 25.9 26.5 26.5 26.7 0.92", "55 (4 O) 1.89 2.22 37.4 38.0 38.0 38.2 0.50", "56 (4 O) 1.93 2.07 18.6 18.8 19.1 19.8 0.85", "57 (4 O) 1.91 2.07 32.9 33.4 33.1 34.5 0.21", "58 (4 O) 1.92 2.13 30.4 30.9 30.6 32.0 0.54", "59 (4 O) 1.94 2.07 24.6 25.2 25.1 26.1 0.21", "60 (4 O) 1.91 2.05 21.0 21.4 21.4 21.8 0.33", "61 (4 O) 1.93 2.05 -23.1 -23.3 -24.4 -24.0 0.70", "62 (3 O) 1.90 1.92 54.5 55.5 55.0 56.3 0.05", "63 (5 O) 1.98 2.25 -16.8 -17.2 -17.3 -17.2 0.49", "64 (4 O) 1.89 2.08 21.3 21.7 21.6 21.7 0.76", "65 (5 O) 1.97 2.17 -14.7 -15.1 -15.2 -16.1 0.72", "66 (4 O) 1.93 2.03 16.7 17.0 17.0 17.6 0.39", "67 (4 O) 1.93 2.03 -14.0 -14.4 -14.7 -14.7 0.76", "68 (4 O) 1.92 2.02 18.7 19.2 19.0 19.0 0.49", "69 (5 O) 1.95 2.42 30.7 31.5 31.1 32.4 0.53", "70 (4 O) 1.92 2.10 28.0 28.5 28.7 28.7 0.52", "71 (4 O) 1.87 2.03 25.3 25.8 25.9 26.5 0.77"], "mean_size_of_C_Q_MHz": {"all": {"r²SCAN": 24.1, "LAK": 24.5, "HSE06": 24.6, "semicore r²SCAN": 25.0}, "the 19 with 4 O": {"r²SCAN": 23.0, "LAK": 23.4, "HSE06": 23.5, "semicore r²SCAN": 23.8}, "the 4 with 5 O": {"r²SCAN": 21.7, "LAK": 22.2, "HSE06": 22.3, "semicore r²SCAN": 22.6}}}, "¹⁷O": {"columns": "the atom (and its neighbours), its shortest and longest bonds in Å, C_Q in MHz in r²SCAN, LAK, HSE06 and semicore r²SCAN, and η in r²SCAN", "rows": ["72 (In2Ga2) 1.97 2.22 2.01 1.91 2.11 2.01 0.88", "73 (GaZn3) 1.87 2.03 -2.62 -2.47 -2.75 -2.65 0.53", "74 (In3Ga) 1.91 2.34 3.43 3.20 3.57 3.43 0.10", "75 (In2Zn2) 1.96 2.25 1.29 1.21 1.39 1.31 0.30", "76 (In2Ga) 1.82 2.19 4.86 4.50 5.12 4.86 0.34", "77 (InGaZn2) 1.84 2.51 2.62 2.46 2.74 2.62 0.69", "78 (In2GaZn) 1.85 2.32 2.75 2.57 2.86 2.75 0.87", "79 (In3) 2.07 2.17 3.07 2.78 3.23 3.07 0.56", "80 (In2Ga) 1.86 2.14 4.35 3.98 4.55 4.35 0.32", "81 (In2Ga) 1.86 2.20 4.78 4.39 5.07 4.78 0.30", "82 (In2Ga) 1.87 2.22 4.82 4.43 5.14 4.83 0.50", "83 (InGaZn) 1.86 2.11 4.37 4.07 4.55 4.36 0.73", "84 (InGaZn) 1.80 2.10 5.44 4.96 5.70 5.44 0.46", "85 (InGaZn2) 1.85 2.53 -2.85 -2.64 -2.99 -2.85 0.66", "86 (Ga2Zn) 1.85 1.95 3.82 3.59 3.96 3.82 0.83", "87 (In2Ga) 1.85 2.08 4.55 4.17 4.78 4.54 0.38", "88 (GaZn2) 1.79 1.94 -3.00 -2.78 -3.15 -3.00 0.93", "89 (GaZn3) 1.84 2.05 -2.44 -2.35 -2.53 -2.45 0.59", "90 (In4) 2.09 2.32 -2.00 -1.91 -2.07 -1.99 0.67", "91 (In4) 2.11 2.35 2.69 2.47 2.89 2.69 0.85", "92 (InGaZn) 1.82 2.12 4.51 4.13 4.76 4.52 0.66", "93 (In3Ga) 2.07 2.27 -2.29 -2.21 -2.40 -2.27 0.41", "94 (InGaZn) 1.88 2.13 3.36 3.08 3.55 3.35 0.39", "95 (InGaZn2) 1.83 2.23 3.13 3.02 3.22 3.13 0.65", "96 (Zn4) 1.93 2.12 3.42 3.21 3.56 3.40 0.23", "97 (In2Ga) 1.83 2.21 -5.01 -4.70 -5.23 -5.01 0.69", "98 (Ga2Zn2) 1.87 2.06 -2.60 -2.50 -2.71 -2.61 0.98", "99 (In2Ga) 1.83 2.18 5.67 5.30 5.93 5.68 0.31", "100 (In2Ga) 1.84 2.12 5.41 4.98 5.70 5.42 0.23", "101 (GaZn2) 1.81 1.97 6.32 5.88 6.46 6.32 0.30", "102 (In2GaZn) 1.93 2.22 -2.94 -2.80 -3.09 -2.93 0.59", "103 (InZn3) 1.93 2.36 1.85 1.71 1.97 1.86 0.76", "104 (In2Zn2) 1.87 2.30 -2.57 -2.38 -2.67 -2.56 0.57", "105 (InGaZn2) 1.92 2.18 3.22 3.05 3.34 3.22 0.29", "106 (InGaZn) 1.86 2.13 -4.22 -4.07 -4.37 -4.23 0.62", "107 (In2Ga) 1.85 2.22 5.15 4.83 5.36 5.15 0.38", "108 (In2Zn2) 2.06 2.31 3.76 3.46 4.00 3.76 0.60", "109 (In4) 2.14 2.40 -1.82 -1.66 -1.95 -1.82 0.81", "110 (In3Zn) 2.07 2.27 4.19 3.85 4.46 4.20 0.54", "111 (In2Zn2) 1.90 2.35 3.02 2.89 3.08 3.01 0.77", "112 (InGaZn) 1.84 2.13 3.48 3.31 3.62 3.49 0.90", "113 (InGaZn) 1.84 2.08 5.36 5.03 5.51 5.36 0.20", "114 (Ga2Zn) 1.83 1.96 4.55 4.26 4.64 4.55 0.49", "115 (In3Zn) 2.02 2.34 -1.91 -1.82 -1.95 -1.89 0.48", "116 (InZn3) 1.90 2.18 0.58 0.57 0.60 0.59 0.07", "117 (Ga2Zn) 1.85 1.95 4.85 4.58 5.00 4.85 0.41", "118 (In2Ga2) 1.90 2.26 2.43 2.34 2.54 2.44 0.36", "119 (InGa2) 1.84 2.12 -4.01 -3.84 -4.09 -4.03 0.87", "120 (In2Ga) 1.81 2.10 5.67 5.24 5.89 5.67 0.52", "121 (GaZn2) 1.80 1.98 4.54 4.11 4.74 4.55 0.67", "122 (InGaZn2) 1.77 2.38 -3.30 -3.14 -3.42 -3.31 0.75", "123 (Ga2Zn) 1.87 1.96 4.96 4.60 5.17 4.97 0.51", "124 (InGa2) 1.91 2.28 -4.28 -4.03 -4.42 -4.29 0.77", "125 (InGa2Zn) 1.83 2.31 -1.97 -1.80 -2.11 -1.99 0.42", "126 (Ga2Zn) 1.84 2.03 -3.44 -3.30 -3.56 -3.46 0.71", "127 (InGa) 1.79 2.02 -6.05 -5.63 -6.38 -6.06 0.47", "128 (InGa2Zn) 1.86 2.17 2.71 2.53 2.83 2.71 0.59", "129 (In3) 2.09 2.18 5.08 4.78 5.35 5.08 0.20", "130 (Ga2Zn) 1.82 1.91 5.13 4.91 5.26 5.14 0.10", "131 (Zn4) 1.96 2.00 1.60 1.40 1.69 1.59 0.72", "132 (InGa2Zn) 1.88 2.14 -1.98 -1.94 -2.00 -2.00 0.60", "133 (GaZn3) 1.87 2.19 3.43 3.34 3.51 3.44 0.34", "134 (InGa2) 1.84 2.17 4.94 4.59 5.19 4.96 0.53", "135 (Ga2Zn) 1.82 1.92 4.86 4.52 5.06 4.87 0.17", "136 (Ga2Zn) 1.86 2.01 4.07 3.73 4.23 4.07 0.83", "137 (In2GaZn) 1.81 2.30 -3.13 -2.97 -3.27 -3.16 0.92", "138 (InGa2Zn) 1.85 2.40 3.24 3.06 3.28 3.24 0.37", "139 (In2Ga2) 1.87 2.38 1.76 -1.66 1.80 1.77 0.93", "140 (Ga3) 1.87 1.98 3.20 3.03 3.31 3.21 0.43", "141 (InGa2) 1.83 2.24 4.66 4.32 4.85 4.68 0.32", "142 (In4) 2.12 2.30 -1.22 -1.16 -1.26 -1.21 0.48", "143 (InGaZn) 1.80 2.07 5.46 5.03 5.67 5.45 0.08", "144 (Ga2Zn) 1.80 1.92 4.37 3.98 4.54 4.38 0.60", "145 (InGaZn2) 1.87 2.43 -3.32 -3.14 -3.45 -3.33 0.51", "146 (Ga2Zn) 1.78 1.98 4.35 4.10 4.53 4.37 0.56", "147 (In2Ga) 1.87 2.20 4.04 3.76 4.29 4.05 0.50", "148 (InGa2Zn) 1.89 2.22 3.48 3.28 3.64 3.49 0.49", "149 (InZn3) 1.98 2.15 -2.48 -2.40 -2.57 -2.46 0.44", "150 (InGaZn2) 1.84 2.42 3.81 3.50 3.98 3.81 0.37", "151 (In3Ga) 1.91 2.40 3.92 3.76 4.00 3.91 0.86", "152 (In3Zn) 1.89 2.27 2.16 2.03 2.20 2.14 0.49", "153 (In2Zn2) 1.87 2.26 -1.13 -1.15 -1.08 -1.11 0.87", "154 (In2Zn) 1.92 2.07 5.11 4.73 5.34 5.10 0.54", "155 (In3Zn) 2.06 2.24 -3.03 -2.88 -3.14 -3.00 0.98", "156 (In2Ga2) 1.87 2.26 1.74 1.57 1.89 1.75 0.77", "157 (In3Ga) 1.93 2.26 -2.11 -2.07 -2.15 -2.11 0.83", "158 (InGaZn) 1.83 2.14 4.71 4.40 4.90 4.72 0.47", "159 (InZn2) 1.87 2.06 5.09 4.73 5.33 5.09 0.69", "160 (InZn3) 1.92 2.22 -2.50 -2.28 -2.68 -2.50 0.95", "161 (In2Ga) 1.95 2.13 2.89 2.65 3.11 2.89 0.50", "162 (InGa2) 1.86 2.33 6.22 5.90 6.34 6.24 0.45", "163 (InGa2) 1.84 2.21 6.25 5.82 6.49 6.27 0.12", "164 (In3Zn) 1.93 2.18 1.49 1.39 1.58 1.49 0.55", "165 (GaZn2) 1.83 2.02 5.23 4.93 5.39 5.24 0.47", "166 (InGaZn) 1.92 2.10 3.99 3.69 4.15 3.99 0.12", "167 (InGa2) 1.86 2.21 -3.53 -3.45 -3.59 -3.55 0.80"], "mean_size_of_C_Q_MHz": {"all": {"r²SCAN": 3.61, "LAK": 3.38, "HSE06": 3.77, "semicore r²SCAN": 3.62}, "the 48 with 3 metals": {"r²SCAN": 4.6, "LAK": 4.29, "HSE06": 4.8, "semicore r²SCAN": 4.61}, "the 47 with 4 metals": {"r²SCAN": 2.55, "LAK": 2.41, "HSE06": 2.66, "semicore r²SCAN": 2.55}}}, "run_times": ["r²SCAN ground state, with core levels and field gradients, in VASP (168 atoms): 492 s on 16 vCPUs (AMD EPYC).", "LAK ground state, with core levels and field gradients, in VASP (168 atoms): 1,145 s on 16 vCPUs (AMD EPYC).", "HSE06 ground state, with core levels and field gradients, in VASP (168 atoms): 3,728 s on 16 vCPUs (AMD EPYC).", "semicore r²SCAN ground state, with core levels and field gradients, in VASP (168 atoms): 2,869 s on 16 vCPUs (AMD EPYC)."]}